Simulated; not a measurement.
{"formula": "Pb5SnSe6", "space_group": "C2/m", "property": "Mössbauer parameters", "of": {"nucleus": "119Sn"}, "method": {"name": "r²SCAN+rVV10", "program": "dft", "known_error": "In our tests its isomer shifts missed 27 measured ones by 0.12 mm/s on average, and its splittings were typically a quarter off, and too large for tin(II)."}, "notes": ["The parameters are for atoms at rest. Velocities are for the γ ray of 23.87 keV. The splitting has the sign of eQVzz, for the excited level's tabulated quadrupole moment Q of −132 mb (Stone, IAEA, INDC(NDS)-0833, 2021).", "The isomer shift is against CaSnO₃ or SnO₂, from the density at the nucleus by a straight line that is fitted to the measured shifts of 27 sites. How well it ranks similar crystals hasn't been tested.", "Spin–orbit coupling is left out, which can move the gradients at and beside Pb and Sn. In our tests it moved some heavy elements' by next to nothing, and Bi's in Bi₂Se₃ by over half.", "The remaining notes are on the crystal's structure and ground state.", "The ground state's two gaps alone don't show whether spin–orbit coupling has inverted the bands.", "Without spin–orbit coupling, the gap in r²SCAN+rVV10 of a compound of Pb, Bi or Po can be far wider than the real one, as it is in PbTe and Bi₂Te₃.", "With spin–orbit coupling a gap in r²SCAN+rVV10 is usually too narrow, unless the bands are inverted, so it needn't be nearer the real one than the gap without."], "values": {"sites": {"Sn": {"isomer_shift_mm_per_s": 3.78, "quadrupole_splitting_mm_per_s": -0.01, "Vzz_1e21_V_per_m2": 0.163, "asymmetry": 0.11, "Vzz_axis": "towards a neighbouring Se"}}}, "structure": {"cell": {"a": 7.492, "b": 12.977, "c": 7.49, "beta": 109.47}, "sites": [["Pb", "2a", 0, 0, 0], ["Pb", "4g", 0, 0.3321, 0], ["Pb", "4h", 0, 0.1663, 0.5], ["Sn", "2d", 0, 0.5, 0.5], ["Se", "4i", 0.2545, 0, 0.7486], ["Se", "8j", 0.2464, 0.3357, 0.7467]], "relaxed_in": "r²SCAN+rVV10", "starting_structure": "a calculated one from the Alexandria database"}, "ground_state": {"method": "r²SCAN+rVV10", "program": "dft", "energy_above_hull_meV_per_atom": 10, "magnetic_order": "none"}, "notes_on_the_results": {"notes": ["By Löwdin's projections, Sn's valence shell holds 1.90 s and 1.69 p electrons, of which the p orbital along the axis of Vzz holds 0.56 electrons, and the two across it 0.56 each on average. These counts move charge from anions to cations, so they compare only between sites with like neighbours, and to about 0.03 electron. In our tests an imbalance of under 0.2 electron followed the gradient poorly. In a few test crystals an s electron was worth about +3.6 mm/s of shift, and a p electron −0.4."]}, "run_times": {"this_property": ["r²SCAN+rVV10 single point with electric field gradients (12 atoms, 5×5×5 k-mesh): 13 s on 16 vCPUs (Intel Xeon).", "r²SCAN+rVV10 single point (12 atoms, 5×5×5 k-mesh): 20 s on 16 vCPUs (Intel Xeon).", "Together these used 8.8 vCPU-minutes."]}}